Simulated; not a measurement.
{"material": "amorphous SiO₂/largely crystalline HfO₂ with an oxide layer of 50% Ba and 50% Sc", "family": "dipole layers between amorphous silica and largely crystalline hafnia", "design": {"dopant": "Sc", "codopant": "Ba", "share": 50}, "added_cations_1e14_per_cm2": {"Ba": 3.63, "Sc": 3.63}, "method": "Learned potentials made this structure. NEP89 quenched the two films, and PET-MAD relaxed them, and then, with every mass set to 25 u, melted the middle of the stack at 5000 K, held it at 3200 K for 4.5 ps, cooled it to 1400 K in 9 ps and then to 100 K, and relaxed it. r²SCAN at 500 eV (PAW, Γ point, dipole correction) then relaxed it for up to 12 steps, towards 0.12 eV/Å. Atoms tagged 0 stayed where the potentials put them, and those tagged 2 moved as one body. The undoped stacks' and crystalline oxides' values were calculated beforehand in the DFT code, with the same PAW files. A threshold shift is the vacuum step of a blank, which is the same stack with a layer of HfO₂, less this stack's.", "check_against_measurements": "This method missed its check: for six elements, differences between mean shifts were 0.32 V off, where 0.25 was allowed and predicting no change gives 0.44. That supports a large change's direction, and not its size. The other quantities are unchecked. No measured shift was compared for Ba. Measured with Sc alone, in other stacks: −0.05 V for a whole film of its oxide, with fixed charge taken out (Adachi et al., ECS Transactions 11(4), 157, 2007).", "limits": "There is no silicon channel, gate metal or fixed charge, and the layer was put at the interface by hand. The potentials have no explicit long-range electrostatics. PET-MAD's energies favour large dipoles more than r²SCAN's do, so it probably exaggerates differences between layers. The slab's free faces can set its gap. The melt's height is fixed by an assumed volume for each oxide, which the added thickness mostly repeats.", "note": "This is one small glass. Its step scatters from glass to glass by 0.6 to 1.2 V, depending on the layer, so only the mean of many is a prediction. A state's shares are as the DFT code divides it among the atoms, and another division would give other shares.", "zero_of_the_shifts": "The blank only adds HfO₂ to HfO₂, which should shift nothing, yet its vacuum step lies 0.26 ± 0.05 V from that of the stack with no layer, for an unknown cause. So the zero of these shifts is unsure by about that much, and those from the blank were mostly more negative than the measured ones.", "threshold_shift_of_all_cells_V": {"mean": -0.88, "standard_error": 0.081, "cells": 128, "mean_from_the_stack_with_no_layer": -0.615}, "r2SCAN": {"vacuum_step_hafnia_less_silica_eV": 0.614, "slab_gap_eV": 2.957, "highest_filled_state_shares": {"O": 0.95, "Si": 0.0, "Hf": 0.04, "Ba": 0.0, "Sc": 0.0}, "lowest_empty_state_shares": {"O": 0.6, "Si": 0.39, "Hf": 0.0, "Ba": 0.01, "Sc": 0.01}, "threshold_shift_V": -1.641, "largest_force_left_eV_per_angstrom": 0.143, "dopants": {"Ba": {"effective_coordination_number": 5.29, "oxygen_bond_angstrom": 2.698, "share_of_its_oxygens_on_Si": 0.48, "share_of_its_oxygens_on_Hf": 0.61}, "Sc": {"effective_coordination_number": 5.3, "oxygen_bond_angstrom": 2.082, "share_of_its_oxygens_on_Si": 0.4, "share_of_its_oxygens_on_Hf": 0.7}}, "Si_O_Si_bridges": 42, "oxygens_on_one_Si": 11, "O_O_bonds": 0}, "structure_from_the_learned_potentials": {"cell_angstrom": [10.5, 10.5, 29.0], "elements": "O Si O Si O O O O O O Si O Si O O O O Si O Si O O O Si O O Si O O O O Si Si Si O O Si O Si O O O O O O O Si Si Si O Si O Si Si O Si O O O O Si O Si Si O O O O O O Si O O Hf O O O O O O O Hf O O Hf O O Hf Hf Hf Hf O O O O O Hf O O O O O Hf O Hf Hf Hf O Hf O Hf Hf O O O Hf O Hf Hf O O O O Hf O O O O O O Hf O O Hf O O Hf O O Hf Hf O O O Ba Sc Sc O O O Sc Ba Ba O O Ba Sc O O O O O", "tags": "100011000101101101011011100110011111000111001110001001111000010000000100112112122211122211122211212112212121122112112112212212222112221121122211111111111111111111", "positions_angstrom": [[10.453, 4.458, 13.321], [8.499, 0.38, 6.352], [6.005, 5.307, 7.944], [9.253, 5.872, 6.887], [7.994, 4.816, 12.404], [6.793, 3.841, 10.099], [2.183, 1.842, 8.133], [8.112, 10.235, 7.795], [0.698, 2.908, 6.212], [8.226, 9.856, 10.986], [9.8, 2.844, 7.06], [8.77, 6.236, 14.576], [1.025, 1.781, 9.28], [5.594, 0.103, 7.326], [1.075, 7.519, 14.301], [8.162, 1.871, 11.985], [1.512, 9.627, 7.802], [5.105, 8.569, 10.526], [10.091, 1.973, 8.396], [9.327, 6.618, 9.716], [4.347, 4.333, 9.624], [7.318, 10.379, 5.34], [6.814, 1.083, 9.608], [4.186, 5.67, 10.658], [6.121, 0.654, 12.135], [7.854, 5.862, 6.055], [1.434, 7.113, 6.038], [7.016, 1.357, 14.547], [6.049, 9.123, 9.33], [1.994, 0.681, 5.772], [9.397, 4.352, 7.426], [7.793, 8.473, 11.764], [6.875, 1.849, 13.086], [8.924, 4.817, 13.798], [1.556, 0.437, 10.195], [3.897, 9.665, 10.94], [5.011, 2.874, 6.137], [5.503, 6.865, 5.837], [4.252, 7.87, 5.845], [5.452, 5.456, 11.691], [2.213, 8.312, 9.762], [1.184, 2.957, 10.326], [9.069, 6.907, 8.151], [4.816, 9.271, 5.129], [8.308, 7.349, 10.666], [4.54, 7.14, 10.02], [6.629, 4.354, 11.696], [2.5, 8.381, 8.193], [2.096, 2.129, 6.528], [8.59, 2.023, 6.33], [2.213, 9.544, 10.792], [5.71, 4.23, 5.556], [5.738, 3.947, 8.821], [1.415, 9.026, 13.776], [10.381, 5.662, 10.263], [7.413, 0.733, 11.076], [2.732, 5.616, 11.23], [1.685, 7.072, 7.657], [0.053, 6.23, 5.919], [9.991, 10.393, 6.046], [1.025, 9.971, 6.271], [5.997, 3.168, 12.654], [6.66, 10.376, 8.508], [6.28, 5.552, 6.343], [3.852, 8.416, 7.312], [5.303, 1.534, 5.255], [3.381, 3.003, 6.103], [5.571, 2.79, 7.682], [1.128, 8.597, 5.443], [8.473, 3.857, 15.038], [5.718, 0.02, 5.703], [2.946, 6.941, 5.352], [1.23, 5.222, 20.213], [8.95, 5.352, 16.581], [6.447, 9.209, 22.051], [4.53, 10.142, 16.393], [10.32, 2.372, 17.9], [6.445, 3.962, 22.052], [0.432, 4.594, 16.116], [8.198, 3.636, 23.863], [8.197, 8.887, 23.864], [4.695, 5.076, 22.346], [1.674, 8.961, 16.686], [1.171, 2.587, 20.037], [9.935, 1.387, 19.655], [9.946, 9.21, 22.048], [1.204, 1.194, 23.811], [8.196, 10.325, 22.338], [9.893, 6.373, 19.815], [2.83, 6.593, 19.66], [1.354, 9.349, 18.664], [9.949, 1.235, 21.857], [4.698, 1.194, 23.81], [2.943, 3.963, 22.053], [4.75, 5.8, 19.766], [2.796, 3.025, 18.093], [4.697, 10.324, 22.339], [4.922, 2.669, 19.522], [1.194, 3.634, 23.871], [3.28, 8.38, 18.976], [7.142, 5.595, 17.611], [6.446, 6.486, 21.861], [2.946, 7.74, 23.443], [8.13, 5.38, 20.318], [2.945, 2.487, 23.438], [8.002, 9.403, 18.289], [9.946, 2.489, 23.439], [10.037, 7.049, 16.627], [2.674, 0.073, 16.034], [1.192, 8.887, 23.865], [1.196, 5.074, 22.346], [1.048, 3.867, 18.444], [6.183, 8.273, 18.552], [2.948, 1.24, 21.851], [4.681, 0.165, 20.19], [3.077, 1.726, 19.686], [4.692, 3.634, 23.867], [6.56, 1.539, 19.799], [1.662, 3.713, 14.69], [9.949, 3.959, 22.052], [8.189, 1.197, 23.808], [1.2, 0.067, 20.255], [1.202, 6.446, 23.815], [1.195, 10.326, 22.338], [8.248, 2.505, 19.688], [2.951, 6.49, 21.858], [2.944, 9.214, 22.056], [9.946, 6.486, 21.861], [8.198, 6.446, 23.816], [8.509, 7.686, 19.244], [6.692, 6.468, 19.387], [6.444, 1.236, 21.852], [4.697, 8.883, 23.864], [6.447, 7.738, 23.443], [6.593, 0.399, 18.129], [2.781, 0.373, 18.174], [9.946, 7.742, 23.44], [8.179, 10.459, 20.194], [0.926, 7.698, 19.657], [6.444, 2.488, 23.436], [8.198, 5.076, 22.343], [4.696, 6.443, 23.82], [2.278, 3.399, 12.821], [9.953, 10.225, 18.265], [4.676, 4.295, 17.255], [1.512, 6.487, 16.128], [9.505, 8.189, 14.993], [2.333, 5.789, 17.895], [2.876, 5.095, 15.279], [1.936, 1.882, 15.42], [4.75, 9.7, 18.403], [9.399, 1.278, 15.803], [3.665, 2.085, 11.418], [2.861, 9.649, 14.205], [1.45, 9.121, 12.113], [6.044, 9.388, 14.633], [1.124, 4.512, 11.574], [9.817, 5.033, 18.373], [8.204, 9.22, 16.23], [8.275, 8.464, 13.248], [6.132, 8.37, 11.779], [0.158, 9.872, 14.379]]}, "structure_after_r2SCAN": {"cell_angstrom": [10.5, 10.5, 29.0], "elements": "O Si O Si O O O O O O Si O Si O O O O Si O Si O O O Si O O Si O O O O Si Si Si O O Si O Si O O O O O O O Si Si Si O Si O Si Si O Si O O O O Si O Si Si O O O O O O Si O O Hf O O O O O O O Hf O O Hf O O Hf Hf Hf Hf O O O O O Hf O O O O O Hf O Hf Hf Hf O Hf O Hf Hf O O O Hf O Hf Hf O O O O Hf O O O O O O Hf O O Hf O O Hf O O Hf Hf O O O Ba Sc Sc O O O Sc Ba Ba O O Ba Sc O O O O O", "tags": "100011000101101101011011100110011111000111001110001001111000010000000100112112122211122211122211212112212121122112112112212212222112221121122211111111111111111111", "positions_angstrom": [[10.434, 4.592, 13.248], [8.499, 0.38, 6.352], [6.005, 5.307, 7.944], [9.253, 5.872, 6.887], [7.888, 4.901, 12.43], [6.764, 3.884, 10.123], [2.183, 1.842, 8.133], [8.112, 10.235, 7.795], [0.698, 2.908, 6.212], [8.222, 9.933, 10.922], [9.8, 2.844, 7.06], [8.838, 6.42, 14.491], [1.049, 1.781, 9.298], [5.594, 0.103, 7.326], [1.143, 7.794, 14.296], [8.124, 1.933, 11.957], [1.512, 9.627, 7.802], [5.143, 8.55, 10.498], [10.091, 1.973, 8.396], [9.297, 6.614, 9.715], [4.326, 4.373, 9.54], [7.318, 10.379, 5.34], [6.795, 1.115, 9.568], [4.132, 5.667, 10.574], [6.113, 0.668, 12.12], [7.854, 5.862, 6.055], [1.434, 7.113, 6.038], [7.0, 1.394, 14.527], [6.085, 9.104, 9.299], [1.994, 0.681, 5.772], [9.397, 4.352, 7.426], [7.821, 8.57, 11.74], [6.851, 1.875, 13.063], [8.917, 4.971, 13.754], [1.569, 0.416, 10.149], [3.938, 9.643, 10.884], [5.011, 2.874, 6.137], [5.503, 6.865, 5.837], [4.252, 7.87, 5.845], [5.317, 5.44, 11.698], [2.222, 8.297, 9.75], [1.146, 2.898, 10.404], [9.069, 6.907, 8.151], [4.816, 9.271, 5.129], [8.4, 7.43, 10.694], [4.599, 7.134, 9.967], [6.531, 4.381, 11.72], [2.5, 8.381, 8.193], [2.096, 2.129, 6.528], [8.59, 2.023, 6.33], [2.263, 9.557, 10.734], [5.71, 4.23, 5.556], [5.738, 3.947, 8.821], [1.433, 9.284, 13.728], [10.285, 5.568, 10.195], [7.386, 0.794, 11.041], [2.63, 5.771, 10.996], [1.685, 7.072, 7.657], [0.053, 6.23, 5.919], [9.991, 10.393, 6.046], [1.025, 9.971, 6.271], [5.941, 3.18, 12.685], [6.66, 10.376, 8.508], [6.28, 5.552, 6.343], [3.852, 8.416, 7.312], [5.303, 1.534, 5.255], [3.381, 3.003, 6.103], [5.571, 2.79, 7.682], [1.128, 8.597, 5.443], [8.49, 4.053, 15.036], [5.718, 0.02, 5.703], [2.946, 6.941, 5.352], [1.287, 5.575, 20.1], [8.986, 5.588, 16.532], [6.505, 9.573, 21.936], [4.577, 10.334, 16.268], [10.418, 2.664, 17.762], [6.502, 4.326, 21.938], [0.51, 4.872, 16.048], [8.255, 4.0, 23.748], [8.254, 9.252, 23.749], [4.752, 5.441, 22.231], [1.651, 9.368, 16.549], [1.228, 2.937, 19.936], [9.98, 1.73, 19.541], [10.003, 9.574, 21.933], [1.261, 1.558, 23.696], [8.253, 10.689, 22.223], [9.946, 6.695, 19.712], [2.874, 6.944, 19.578], [1.393, 9.691, 18.555], [10.006, 1.6, 21.742], [4.755, 1.558, 23.695], [3.001, 4.328, 21.938], [4.796, 6.15, 19.666], [2.842, 3.305, 17.94], [4.755, 10.688, 22.224], [4.968, 3.008, 19.412], [1.252, 3.998, 23.756], [3.315, 8.705, 18.826], [7.192, 5.93, 17.519], [6.504, 6.851, 21.746], [3.003, 8.104, 23.328], [8.189, 5.705, 20.198], [3.003, 2.851, 23.323], [8.048, 9.718, 18.23], [10.004, 2.854, 23.324], [10.076, 7.296, 16.558], [2.771, 0.411, 15.988], [1.249, 9.251, 23.75], [1.254, 5.439, 22.231], [1.123, 4.181, 18.348], [6.233, 8.582, 18.424], [3.006, 1.604, 21.736], [4.724, 0.509, 20.071], [3.134, 2.049, 19.591], [4.749, 3.998, 23.752], [6.607, 1.872, 19.684], [1.736, 4.068, 14.614], [10.007, 4.323, 21.937], [8.247, 1.561, 23.693], [1.284, 0.423, 20.12], [1.26, 6.811, 23.7], [1.252, 10.69, 22.223], [8.289, 2.834, 19.508], [3.008, 6.854, 21.744], [3.002, 9.579, 21.941], [10.003, 6.85, 21.746], [8.256, 6.81, 23.702], [8.548, 8.025, 19.198], [6.748, 6.804, 19.326], [6.502, 1.601, 21.737], [4.755, 9.248, 23.749], [6.505, 8.102, 23.328], [6.63, 0.704, 18.02], [2.862, 0.702, 18.049], [10.004, 8.106, 23.325], [8.225, 10.807, 20.08], [0.965, 8.032, 19.506], [6.502, 2.853, 23.321], [8.256, 5.44, 22.228], [4.754, 6.808, 23.706], [2.385, 3.778, 12.769], [9.988, 10.556, 18.167], [4.728, 4.649, 17.205], [1.552, 6.762, 16.098], [9.564, 8.416, 14.93], [2.418, 6.082, 17.818], [2.931, 5.46, 15.179], [2.287, 2.201, 15.097], [4.811, 10.008, 18.309], [9.38, 1.493, 15.742], [3.348, 1.671, 12.395], [2.844, 10.036, 14.074], [1.511, 9.212, 12.077], [6.138, 9.334, 14.694], [1.135, 4.573, 11.466], [9.875, 5.318, 18.29], [8.281, 9.456, 16.166], [8.309, 8.635, 13.218], [6.175, 8.383, 11.751], [0.138, 10.124, 14.215]]}, "run_times": ["melt and quench of 2 cells with the learned potential PET-MAD, 64 runs (162 atoms): 1,989 to 7,762 s each on 4 vCPUs (AMD EPYC, Intel Xeon).", "r²SCAN relaxation, 128 runs (162 atoms): 109 to 644 s each on 16 vCPUs (AMD EPYC, Intel Xeon).", "HSE06 single point, 4 runs (162 atoms): 524 to 730 s each on 16 vCPUs (AMD EPYC)."]}